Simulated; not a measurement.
{"formula": "AlSiTe", "space_group": "R-3m", "property": "Seebeck coefficient against doping and temperature", "of": {"carriers": "holes"}, "method": {"name": "Boltzmann equation at a constant relaxation time, on HSE06's bands with spin–orbit coupling, as our own script fitted them to its levels and r²SCAN's", "program": "The DFT code and BoltzTraP2 26.3.1", "known_error": "In our only tests with gaps over 1 eV in r²SCAN, on three oxides and TiCoSb, whose gaps reach 2.2 eV, it fell short of all 14 measured coefficients, typically by a third. Our checks add no k-points between the lines that a note describes, so a value can occasionally be off by several times what they show, above all where many bands cross near an edge, as in a supercell."}, "notes": ["Each mass is that of one parabolic band with as many holes and the same conductivity or Seebeck coefficient.", "The values without an axis are for grains of all orientations side by side.", "While one sign of carrier conducts, the coefficient depends on how the relaxation time changes with energy, and not on its length. The second set of values has scattering in proportion to the density of states, which in doped crystals missed measurements by more, nearly always falling short, and sometimes had the wrong sign.", "The highest power factor is sought among the dopings of 10¹⁷ to 10²¹ per cm³ that give the coefficient the carriers' own sign, and leave the Fermi level within 0.5 eV of the gap.", "Doping only moves the Fermi level in the static crystal's bands, which is crude at 10²¹ per cm³. Phonon drag and polarons are left out, and whether the crystal can be so doped or so heated isn't calculated.", "The remaining notes are on the crystal's structure and ground state.", "Without spin–orbit coupling, a narrow gap in r²SCAN+rVV10 of a compound of Sb, Te, Hg or Tl can be too wide as well as too narrow."], "caution": "Some of these results are doubtful; see the notes after them.", "values": {"net_doping_per_cm3": [1e+18, 1e+19, 1e+20, 1e+21], "seebeck_coefficient_microvolt_per_K": {"300 K": [402, 212, 69, null], "600 K": [494, 299, 126, null], "900 K": [549, 353, 169, null]}, "seebeck_coefficient_with_scattering_by_density_of_states_microvolt_per_K": {"300 K": [352, 166, 39, null], "600 K": [441, 247, 81, null], "900 K": [492, 296, 116, null]}, "seebeck_coefficient_by_axis_microvolt_per_K": {"a": {"300 K": [406, 216, 75, null], "600 K": [504, 308, 137, null], "900 K": [564, 368, 186, null]}, "c": {"300 K": [401, 211, 67, null], "600 K": [491, 296, 122, null], "900 K": [544, 347, 162, null]}}, "conductivity_over_relaxation_time_1e18_per_ohm_m_s": {"300 K": [0.079, 0.78, 6.9, null], "600 K": [0.072, 0.72, 6.5, null], "900 K": [0.066, 0.66, 6.1, null]}, "conductivity_over_relaxation_time_by_axis_1e18_per_ohm_m_s": {"a": {"300 K": [0.03, 0.29, 2.8, null], "600 K": [0.028, 0.28, 2.7, null], "900 K": [0.028, 0.27, 2.7, null]}, "c": {"300 K": [0.18, 1.8, 15, null], "600 K": [0.16, 1.6, 14, null], "900 K": [0.14, 1.4, 13, null]}}, "undoped_seebeck_coefficient_microvolt_per_K": {"900 K": 133}, "undoped_seebeck_coefficient_with_scattering_by_density_of_states_microvolt_per_K": {"900 K": 708}, "undoped_seebeck_coefficient_by_axis_microvolt_per_K": {"a": {"900 K": -374}, "c": {"900 K": 575}}, "undoped_conductivity_over_relaxation_time_1e18_per_ohm_m_s": {"900 K": 0.0015}, "undoped_conductivity_over_relaxation_time_by_axis_1e18_per_ohm_m_s": {"a": {"900 K": 0.001}, "c": {"900 K": 0.0023}}, "undoped_carriers_of_each_sign_per_cm3": {"900 K": 1.3e+16}, "fermi_level_below_the_valence_band_top_eV": {"300 K": [-0.06, 0.01, 0.14, null], "600 K": [-0.17, -0.04, 0.13, null], "900 K": [-0.31, -0.12, 0.09, null]}, "conductivity_mass_in_electron_masses": {"300 K": [0.35, 0.36, 0.41, null], "600 K": [0.39, 0.39, 0.43, null], "900 K": [0.42, 0.43, 0.46, null]}, "seebeck_mass_in_electron_masses": {"300 K": [0.49, 0.49, 0.51, null], "600 K": [0.5, 0.51, 0.52, null], "900 K": [0.51, 0.52, 0.52, null]}, "highest_power_factor_over_relaxation_time_1e10_W_per_m_K2_s": {"300 K": 4.0, "600 K": 10, "900 K": 18}, "doping_at_that_power_factor_per_cm3": {"300 K": 3e+19, "600 K": 8e+19, "900 K": 1e+20}, "seebeck_coefficient_at_that_power_factor_microvolt_per_K": {"300 K": 138, "600 K": 141, "900 K": 148}, "gap_of_these_bands_eV": 1.44}, "structure": {"cell": {"a": 3.993, "c": 35.346}, "sites": [["Al", "6c", 0, 0, 0.2458], ["Si", "6c", 0, 0, 0.177], ["Te", "6c", 0, 0, 0.3842]], "relaxed_in": "r²SCAN+rVV10", "starting_structure": "a calculated one, made by putting other elements into a structure from the Materials Project or the Crystallography Open Database and relaxing it with the learned potential PET-OMat"}, "ground_state": {"method": "r²SCAN+rVV10", "program": "dft", "energy_above_hull_meV_per_atom": 0, "magnetic_order": "none"}, "notes_on_the_results": {"notes": ["The bands are r²SCAN's, corrected by a fit to HSE06's own levels at 49 k-points. Near the edges the fit misses a point that is left out of it by about 2 meV, on average.", "The bands have a gap of 1.44 eV, against a gap of 1.13 eV in r²SCAN with spin–orbit coupling.", "Within 0.3 eV of their top, the valence bands have maxima at the zone-boundary point k = (0, 0, 1.5) (one valley). Here k is in the reciprocal axes of the conventional cell. Valleys with a barrier of under 15 meV between them count as one. Where two bands cross, the interpolation can make the crossing look like a valley.", "The sums count the calculated bands' states within 1.2 eV of the band edges, with BoltzTraP2's limit on the Fermi function's argument (fd._FD_XMAX) set to 60. For the second set, our script finds the mean squared velocity at each energy in bins of 0.005 meV, on up to eight randomly shifted k-meshes.", "BoltzTraP2 interpolated the bands from 1,177 k-points that symmetry leaves distinct, and misses further points near the edges by about 1 meV. The crystal's lattice planes lie up to 11.8 Å apart, so each k-point near a band edge was put on a line of 16 across the zone, at right angles to those planes. As a check, the sums were repeated with lines of half as many, and with a Fourier series that is smoother from one line to the next, each time with other random shifts. That changes the given tables of Seebeck coefficients and conductivities by 1% or less, with a coefficient's size taken as at least 86 μV/K and at most 500.", "The undoped values hang on the gap, and the coefficient above all on the assumption that electrons and holes have the same relaxation time. At 900 K they hold only for a perfect crystal, since a real one's defects can outnumber so few carriers. At 300 and 600 K so few carriers cross the gap that they aren't given.", "A null Seebeck coefficient at one doping is where the Fermi level would lie over 0.5 eV beyond the gap, which wasn't calculated."]}, "run_times": {"this_property": ["r²SCAN single point, 2 runs (6 atoms): 7 s (100 k-points) and 10 s (338 k-points) on 4 vCPUs (AMD EPYC).", "r²SCAN single point with band energies, 3 runs (6 atoms, 100 k-points): from 5 s (bands at 26 k-points) to 11 s (bands at 60 k-points) on 4 vCPUs (AMD EPYC), summing to 24 s.", "r²SCAN+SOC single point with band energies, 3 runs (6 atoms, 100 k-points): from 8 s (bands at 42 k-points) to 17 s (bands at 156 k-points) on 16 vCPUs, summing to 41 s.", "r²SCAN+SOC single point with band energies, 2 runs (6 atoms, 100 k-points): 9 s (bands at 10 k-points) and 10 s (bands at 4 k-points) on 4 vCPUs (Intel Xeon 6975P-C).", "Gaussian-process model of a hybrid's correction to the bands, 3 runs: 1 to 2 s each on 4 vCPUs, summing to 4 s.", "HSE06+SOC single point with band energies, 2 runs (6 atoms, 64 k-points, light settings): 73 s (bands at 17 k-points) and 81 s (bands at 22 k-points) on 16 vCPUs.", "r²SCAN+SOC single point with band energies, 4 runs (6 atoms, 100 k-points, bands at 230 k-points): 14 to 18 s each on 16 vCPUs (Intel Xeon), summing to 68 s.", "BoltzTraP2, band interpolation and Boltzmann transport, 3 runs (6 atoms, 9 bands): from 18 s (597 irreducible k-points) to 26 s (1,177 irreducible k-points) on 4 vCPUs (AMD EPYC), summing to 63 s.", "BoltzTraP2, band interpolation and search for valleys (6 atoms, 9 bands, 263 irreducible k-points): 5 s on 4 vCPUs (AMD EPYC).", "Together these used 79 vCPU-minutes."]}}